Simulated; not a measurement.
{"formula": "ZnS", "space_group": "P6_3mc", "property": "the gap in a hybrid whose exact exchange follows the crystal's screening at every distance", "method": {"name": "a range-separated dielectric-dependent hybrid, starting from the crystal as relaxed in r²SCAN", "program": "dft", "run_in": "DD-RSH-CAM with spin–orbit coupling", "in_general": "DD-RSH-CAM (Chen et al., 2018, Phys. Rev. Materials 2, 073803) has full exact exchange at short range, and at long range a share 1/ε∞, by r²SCAN. Elements beyond Ni bring spin–orbit coupling, except beside some lanthanides. Zero-point motion is omitted. On 37 semiconductors without O or Cu, at measured cells, its mean error was 0.16 eV, and plain HSE06's 0.22. Many oxides' gaps are 0.5 to 1 eV too wide. The DFT code gives the permittivity, the screening and the levels. Our own scripts fit the range, and find the band edges, taking levels between the k-mesh's points from a like hybrid of shorter range."}, "notes": ["The DFT code calculated the crystal as relaxed in r²SCAN, with no atom moved, and made its orbitals self-consistent in the dielectric-dependent hybrid DD-RSH-CAM. Here its share of exact exchange falls from 100% at short range to 18.6% at long range, and the rest is PBE's. The share is half way down when two electrons are 0.37 Å apart."], "values": {"band_gap_by_DD-RSH-CAM_in_eV": 4.12, "excess_of_the_least_direct_gap_over_the_band_gap_by_DD-RSH-CAM_in_eV": 0, "electronic_permittivity_by_r²SCAN": 5.38, "inverse_range_of_the_screening_in_Å⁻¹": 1.29}, "structure": {"cell": {"a": 3.806, "c": 6.245}, "sites": [["Zn", "2b", "1/3", "2/3", 0], ["S", "2b", "1/3", "2/3", 0.3743]], "relaxed_in": "r²SCAN", "starting_structure": "a measured one from the Crystallography Open Database"}, "notes_on_the_results": {"notes": ["The share at long range is the inverse of the electronic permittivity, which by perturbation theory in r²SCAN is 5.38, the mean of the principal values 5.34, 5.34 and 5.45.", "The inverse range, μ = 1.29 Å⁻¹, is fitted to the screening, as calculated at 312 wavevectors in the random-phase approximation on r²SCAN's bands.", "Band gap in DD-RSH-CAM, with spin–orbit coupling: 4.12 eV, direct, at Γ. Without the coupling the band gap is 4.15 eV."]}, "run_times": {"this_calculation": ["r²SCAN DFPT permittivity and Born charges with their ground state (4 atoms, 245 k-points, 384-point k-mesh for the field's response in a reduced basis): 69 s on 4 vCPUs (Intel Xeon).", "RPA@r²SCAN dielectric matrix at one q-point with its ground state (4 atoms, 2×2×2 k-mesh, 703 empty bands, 150 eV screening cutoff): 7 s on 4 vCPUs (Intel Xeon).", "DD-RSH-CAM single point (4 atoms, 144 k-points): 19 s on 16 vCPUs (Intel Xeon).", "r²SCAN+SOC single point with band energies (4 atoms, 100 k-points, with a search for the band edges over many further k-points): 37 s on 4 vCPUs (Intel Xeon).", "DD-RSH-CAM+SOC single point (4 atoms, 144 k-points): 59 s on 16 vCPUs (Intel Xeon).", "Together these used 28 vCPU-minutes."]}}